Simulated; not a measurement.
{"material": "amorphous Si₇₉H₂₁ at 2.191 g/cm³", "family": "covalent amorphous films", "design": {"base": "Si", "second": "H", "second_percent": 21, "third": null, "third_percent": 0, "fourth": null, "fourth_percent": 0, "packing": 98}, "nominal_atomic_percent": {"H": 21.0, "Si": 79.0}, "method": "One cell of this glass, which learned potentials quenched from the melt and DFT then relaxed. One cell's values scatter about the glass's. Springs hindered gas molecules from forming while it was hot, and where there is Si they also hinder any O from bonding to C or H. The density is an input. So fast a quench leaves far more dangling bonds than a real film has, and the composition may really crystallise or unmix. VASP then calculated the cells in r²SCAN+rVV10 at one k-point, without spin. A cell counts as relaxed if no force is over 0.15 eV/Å. A learned potential proposes how the ions follow a strain or a field, and directions in which it slides are pinned. That can leave one cell's modulus a fifth too high. The moduli are Voigt's averages, an upper bound. Neighbours are counted within 0.4 Å of the sum of their covalent radii but not across four-membered rings, and their means are over the atoms other than hydrogen. The mean bond length averages each kind of bond's median, and leaves out bonds to hydrogen. The formation energy is from the elements' crystals and molecules, whose runs had their own cutoff and k-meshes, with no correction. The electrons' responses are plain r²SCAN's. The spectrum is of independent electrons on a finer mesh, with the empty bands raised by HSE06's shift. The index is at 633 nm, from ε∞ in a finite field, with that spectrum's dispersion. A defect's absorption can pull a cell's index below √ε∞.", "check_against_measurements": {"summary": "Against measurements on deposited films, at their measured densities, this method's mean error, and its root-mean-square error in a change, were: Young's modulus 15% high and 31% (9 cases, and 4 with no value); index 31% high and 76% (10 cases, and 7 with no value); dielectric constant κ 4% low and 23% (13 cases, and 1 with no value). Over amorphous materials of all sorts, they were 1% high and 2% for 50 bond lengths, and 1% high and 13% for 53 coordination numbers. The index did no better than predicting no change. No formation energy or thermal conductivity was compared.", "properties": {"Young's modulus": {"bar": "missed, with an error in a change of 31%, against a bar of 22% and 143% for predicting no change", "least_change_taken_as_resolved": "37%"}, "dielectric constant κ": {"bar": "missed, with an error in a change of 23%, against a bar of 15% and 40% for predicting no change", "least_change_taken_as_resolved": "27%"}, "mean bond length": {"bar": "missed, with an error in a change of 2.7% among films, against a bar of 2% and 22% for predicting no change", "least_change_taken_as_resolved": "4%"}, "mean coordination number": {"bar": "missed, with an error in a change of 13% (15% among films), against a bar of 10% and 69% for predicting no change", "least_change_taken_as_resolved": "17%"}}, "failed": {"refractive index": "an error in a change of 76%, against a bar of 3.5% and 18% for predicting no change"}}, "atoms_in_the_cell": {"H": 24, "Si": 91}, "density_g_per_cm3": 2.191, "youngs_modulus_gpa": 94.091, "mean_coordination": 4.011, "mean_bond_length_angstrom": 2.345, "formation_energy_ev_per_atom": 0.244, "pressure_gpa": 1.674, "static_dielectric_constant": 17.779, "refractive_index": 3.873, "bulk_modulus_gpa": 62.294, "shear_modulus_gpa": 37.689, "electronic_dielectric_constant": 14.885, "hse06_gap_between_levels_at_gamma_ev": 0.682, "failures": [], "structure_from_the_learned_potential": {"cubic_cell_side_angstrom": 12.505, "positions_angstrom": {"H": [[0.267, 12.494, 8.189], [11.32, 0.132, 12.062], [0.318, 11.767, 0.92], [0.236, 1.552, 1.217], [1.951, 0.261, 9.655], [2.357, 12.417, 2.033], [0.93, 12.438, 5.137], [11.262, 0.033, 4.11], [12.101, 8.156, 4.039], [0.673, 0.38, 2.826], [7.938, 10.194, 10.951], [10.855, 10.314, 4.037], [10.934, 5.088, 9.098], [10.46, 5.502, 4.946], [11.599, 8.994, 1.639], [11.718, 12.435, 6.468], [0.203, 9.96, 5.534], [10.215, 10.043, 6.673], [10.459, 9.926, 12.338], [1.283, 10.082, 8.253], [12.432, 1.408, 10.1], [11.738, 9.798, 8.355], [8.27, 9.226, 0.11], [9.166, 11.182, 1.038]], "Si": [[4.682, 3.707, 1.456], [2.559, 3.421, 2.417], [0.734, 8.854, 4.695], [6.95, 6.822, 1.405], [9.473, 11.938, 8.752], [7.332, 11.559, 10.978], [8.786, 0.777, 10.496], [6.703, 1.807, 10.098], [11.886, 7.325, 11.136], [2.978, 1.492, 6.267], [9.253, 1.618, 1.615], [5.464, 12.187, 7.321], [4.741, 4.663, 11.837], [8.789, 7.886, 0.491], [3.46, 2.035, 4.04], [0.603, 6.193, 0.252], [5.223, 8.846, 10.95], [6.779, 6.09, 8.7], [9.605, 6.561, 11.295], [2.597, 7.323, 0.59], [8.189, 12.007, 1.809], [10.508, 8.078, 2.092], [3.928, 10.936, 4.146], [9.442, 8.849, 6.207], [7.82, 6.22, 3.466], [10.397, 2.699, 7.519], [5.497, 8.374, 2.291], [12.166, 2.953, 4.413], [4.014, 6.844, 11.268], [9.396, 8.012, 9.368], [5.908, 9.758, 4.13], [8.38, 3.437, 6.695], [2.765, 5.766, 4.51], [10.661, 10.01, 9.357], [6.611, 2.894, 8.082], [10.135, 4.811, 0.381], [4.887, 1.273, 0.97], [12.344, 6.13, 7.162], [2.745, 10.092, 7.967], [5.141, 4.643, 7.819], [10.406, 1.302, 12.119], [0.098, 0.657, 4.146], [6.261, 11.917, 0.5], [5.655, 2.784, 4.549], [8.183, 5.743, 6.862], [5.26, 1.811, 6.622], [7.324, 9.265, 7.256], [0.96, 4.06, 11.832], [5.552, 12.223, 9.628], [0.841, 10.853, 12.384], [5.565, 8.41, 6.036], [1.439, 2.307, 0.77], [11.6, 9.651, 11.429], [1.599, 2.833, 7.584], [9.723, 9.349, 3.934], [12.209, 3.791, 6.6], [2.433, 9.398, 3.232], [8.175, 4.948, 10.173], [3.123, 1.371, 11.969], [1.683, 7.185, 6.002], [6.561, 6.435, 5.357], [7.995, 2.233, 4.753], [2.859, 6.592, 9.209], [3.456, 7.986, 7.315], [0.572, 6.7, 9.269], [3.444, 7.312, 2.805], [9.938, 2.831, 3.528], [0.924, 4.715, 3.374], [4.87, 4.841, 5.456], [3.06, 4.287, 8.711], [3.424, 11.629, 6.351], [3.025, 3.446, 10.839], [8.167, 3.539, 0.879], [3.661, 0.213, 2.683], [7.039, 8.301, 9.37], [3.902, 10.568, 9.952], [10.161, 3.871, 9.518], [6.811, 3.648, 11.488], [4.956, 9.904, 0.573], [9.885, 5.154, 3.601], [7.634, 11.539, 7.334], [2.561, 9.648, 0.893], [10.388, 0.438, 6.875], [7.987, 10.907, 3.842], [2.392, 11.896, 11.07], [8.526, 0.043, 5.443], [11.277, 3.35, 11.466], [0.825, 1.117, 8.96], [11.54, 5.895, 2.073], [6.677, 4.612, 2.272], [10.113, 6.979, 7.327]]}}, "structure_relaxed_by_dft": {"cubic_cell_side_angstrom": 12.505, "positions_angstrom": {"H": [[12.315, 0.269, 8.635], [11.375, 0.172, 11.997], [0.24, 11.742, 0.926], [0.203, 1.653, 1.207], [1.966, 0.119, 9.491], [2.285, 12.393, 2.05], [1.044, 12.393, 4.917], [11.227, 0.028, 4.216], [12.082, 8.167, 4.076], [0.428, 0.359, 2.644], [7.932, 10.213, 10.993], [10.874, 10.337, 4.051], [10.881, 5.069, 9.015], [10.415, 5.398, 4.981], [11.586, 9.08, 1.65], [11.786, 12.443, 6.51], [0.233, 9.984, 5.556], [10.148, 10.06, 6.683], [10.456, 9.878, 12.292], [1.252, 10.035, 8.304], [0.446, 1.636, 10.485], [11.703, 9.812, 8.277], [8.211, 9.283, 0.177], [9.184, 11.178, 0.996]], "Si": [[4.675, 3.69, 1.458], [2.533, 3.457, 2.402], [0.73, 8.848, 4.726], [6.95, 6.773, 1.346], [9.439, 11.945, 8.723], [7.32, 11.576, 10.98], [8.791, 0.789, 10.488], [6.709, 1.835, 10.09], [11.951, 7.334, 11.082], [3.007, 1.479, 6.254], [9.281, 1.609, 1.594], [5.476, 12.163, 7.34], [4.761, 4.658, 11.843], [8.772, 7.945, 0.526], [3.44, 2.061, 4.033], [0.561, 6.235, 0.28], [5.193, 8.842, 10.919], [6.802, 6.095, 8.716], [9.633, 6.672, 11.316], [2.589, 7.311, 0.61], [8.197, 12.0, 1.774], [10.524, 8.112, 2.087], [3.923, 10.938, 4.153], [9.454, 8.821, 6.191], [7.827, 6.194, 3.444], [10.407, 2.677, 7.495], [5.508, 8.33, 2.275], [12.225, 2.926, 4.378], [3.995, 6.817, 11.267], [9.373, 8.04, 9.366], [5.904, 9.754, 4.094], [8.399, 3.457, 6.674], [2.806, 5.758, 4.569], [10.661, 10.03, 9.319], [6.636, 2.874, 8.047], [10.109, 4.876, 0.381], [4.826, 1.252, 0.977], [12.397, 6.069, 7.214], [2.709, 10.096, 7.977], [5.197, 4.643, 7.834], [10.435, 1.324, 12.09], [0.077, 0.618, 4.051], [6.238, 11.927, 0.51], [5.677, 2.774, 4.499], [8.199, 5.76, 6.87], [5.306, 1.772, 6.577], [7.299, 9.219, 7.188], [0.969, 4.212, 11.657], [5.541, 12.246, 9.643], [0.811, 10.85, 12.389], [5.514, 8.389, 5.991], [1.376, 2.428, 0.71], [11.607, 9.64, 11.373], [1.636, 2.808, 7.583], [9.742, 9.365, 3.936], [12.235, 3.75, 6.57], [2.435, 9.383, 3.239], [8.232, 4.985, 10.208], [3.056, 1.396, 11.975], [1.687, 7.183, 6.047], [6.58, 6.43, 5.332], [8.012, 2.218, 4.757], [2.837, 6.566, 9.213], [3.458, 8.0, 7.338], [0.59, 6.112, 9.474], [3.454, 7.3, 2.828], [9.959, 2.788, 3.532], [0.944, 4.782, 3.416], [4.908, 4.822, 5.473], [3.112, 4.283, 8.683], [3.428, 11.622, 6.37], [3.055, 3.448, 10.809], [8.176, 3.533, 0.865], [3.59, 0.212, 2.696], [7.016, 8.328, 9.334], [3.882, 10.577, 9.942], [10.158, 3.839, 9.5], [6.831, 3.668, 11.485], [4.957, 9.883, 0.565], [9.895, 5.107, 3.593], [7.633, 11.481, 7.284], [2.563, 9.651, 0.899], [10.416, 0.417, 6.844], [7.995, 10.901, 3.809], [2.367, 11.902, 11.085], [8.544, 0.01, 5.428], [11.285, 3.407, 11.474], [0.861, 1.195, 9.131], [11.546, 5.946, 2.104], [6.696, 4.548, 2.302], [10.163, 6.976, 7.343]]}}, "run_times": ["melt and quenches on learned NEPs in LAMMPS, and an anneal on PET-MAD-S 1.6, 6 runs (114 to 115 atoms): 4,918 to 7,223 s each on 4 vCPUs (AMD EPYC).", "r²SCAN+rVV10 relaxation in VASP, 6 runs (114 to 115 atoms): 326 to 775 s each on 16 vCPUs (AMD EPYC, Intel Xeon).", "r²SCAN response to a field in VASP, 4 runs (114 to 115 atoms): 710 to 2,868 s each on 16 vCPUs (AMD EPYC, Intel Xeon).", "r²SCAN+rVV10 force constants in VASP, 4 runs (114 to 115 atoms): 293 to 716 s each on 16 vCPUs (AMD EPYC, Intel Xeon).", "r²SCAN+rVV10 elastic constants in VASP, 6 runs (114 to 115 atoms): 420 to 808 s each on 16 vCPUs (AMD EPYC, Intel Xeon).", "HSE06 levels in VASP, 4 runs (114 to 115 atoms): 59 to 108 s each on 16 vCPUs (AMD EPYC, Intel Xeon).", "r²SCAN optical spectrum in VASP, 4 runs (114 to 115 atoms): 306 to 372 s each on 16 vCPUs (AMD EPYC)."]}